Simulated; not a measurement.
{"formula": "SnO2", "space_group": "P4_2/mnm", "property": "point defect", "of": {"defect": "Al on Sn's site"}, "method": {"name": "HSE06 supercell at one k-point, with the atoms relaxed from where r²SCAN left them after a search in PBEsol, and corrected for its size, with r²SCAN's changes of energy in a larger supercell of 144 atoms", "program": "VASP 6.6.1, with our DFT code for the band gap and the permittivities, and pydefect 0.10.1 for the correction", "known_error": "Only two deep acceptors' levels were checked, which were 0.06 and 0.13 eV deeper than measured; those tests had no larger supercell and no relaxation in the hybrid."}, "notes": ["Charges from +3 to −1 were calculated, in a supercell of 72 atoms whose images lie 9.5 Å apart. There, at one mean-value k-point, away from Γ, VASP relaxed 20 defect structures with PBEsol, and then, with r²SCAN, the best at each charge that the defect held. A relaxation stops, often at its first step in the second functional, once it is predicted to gain under 4 meV more in the first or 8 meV in the second, and that gain is counted. One that runs out of steps may have up to 50 meV left. The size correction (after Kumagai and Oba) uses a static permittivity of 9.6 to 11.9 by axis.", "This Al has no valence electron left to give once the defect's charge is −1, so at +1 the further holes are on the host's atoms, some of which may have formed a new bond. Only the nearest neighbours are listed, so longer bonds may be left out.", "The remaining notes are on the crystal's structure and ground state.", "The gap of an oxide of Zn, Cd, In or tetravalent Sn in r²SCAN is often half the real one."], "caution": "Some of these results are doubtful; see the notes after them.", "values": {"host_band_gap_eV": 2.84, "stable_charges": [2, 1, 0, -1], "transition_levels": [{"charges": "+2/+1", "above_valence_band_eV": 0.23, "below_conduction_band_eV": 2.61}, {"charges": "+1/0", "above_valence_band_eV": 0.57, "below_conduction_band_eV": 2.27}, {"charges": "0/-1", "above_valence_band_eV": 0.71, "below_conduction_band_eV": 2.13}], "capture_of_a_carrier": {"charge_before": 0, "captures": "electron", "zero_phonon_line_eV": 2.13, "relaxation_energy_eV": 1.33, "mean_phonon_energy_meV": 54, "huang_rhys_factor": 24.5, "classical_barrier_to_nonradiative_capture_eV": 0.12, "emission_peak_if_radiative_eV": 0.79, "emission_width_at_300_K_eV": 0.72}}, "structure": {"cell": {"a": 4.76, "c": 3.201}, "sites": [["Sn", "2a", 0, 0, 0], ["O", "4f", 0.3059, 0.3059, 0]], "relaxed_in": "r²SCAN", "starting_structure": "a measured one from the Crystallography Open Database"}, "ground_state": {"method": "r²SCAN", "program": "our DFT code", "energy_above_hull_meV_per_atom": 0, "magnetic_order": "none"}, "notes_on_the_results": {"notes": ["VASP then relaxed the perfect cell and six of the defect's structures in HSE06, on the same lattice. The perfect cell's atoms hardly moved. The valence-band top is the perfect cell's highest level, moved by r²SCAN's step from its k-point to the true top, and the gap of 2.8 eV is HSE06's by our DFT code. These values leave out spin–orbit coupling, which hardly changes the ground state's gap.", "With r²SCAN, VASP also relaxed the states that are stable or nearly so in a larger supercell, of 144 atoms whose images lie 13.5 Å apart, and corrected them likewise. That changed their energies by −0.03 eV at +1, −0.03 eV at 0 and −0.03 eV at −1. HSE06 wasn't run in that cell, and its energies at those charges are given the same changes.", "As the Fermi level rises through the gap, the defect's charge goes from +2 to +1, then 0, then −1. (+2/+1) lies 0.23 eV above the valence-band top and 2.61 eV below the conduction-band bottom. (+1/0) lies 0.57 eV above the valence-band top and 2.27 eV below the conduction-band bottom. (0/−1) lies 0.71 eV above the valence-band top and 2.13 eV below the conduction-band bottom.", "Counting from the valence-band top, the study from r²SCAN's energies, in the same gap, has (0/−1) at 1.11 eV.", "At a charge of −1, it has 6 O at 1.97 Å, where Sn had 6 O at 2.06 Å. At a charge of 0, with one unpaired electron and 80% of the atoms' spin on one O, it has 6 O at 1.88 to 2.06 Å, where Sn had 6 O at 2.06 Å. At a charge of +1, it has 6 O at 1.81 to 2.06 Å, where Sn had 6 O at 2.06 Å, and lies 0.3 Å off the site, and one O atom has moved 1.0 Å off its site. At a charge of +2, with one unpaired electron and 64% of the atoms' spin on one O, it has 6 O at 1.77 to 2.13 Å, where Sn had 6 O at 2.06 Å, and lies 0.4 Å off the site, and one O atom has moved 1.1 Å off its site.", "The defect's own relaxation in HSE06 gained 0.10 eV at +3, 0.62 eV at +2, 0.04 eV at +1, 0.02 eV at 0 and 0.01 eV at −1.", "At a charge of 0 the defect can capture an electron from the conduction-band bottom, which frees 2.13 eV. The atoms then move, by 2.7 amu^½ Å in mass-weighted distance, and give 1.33 eV to phonons, so the emission peaks at 0.79 eV. Of that relaxation, 0.34 eV is the correction for the cell's size, mostly for the ions' polarisation beyond it. The motion and its forces are only those within the cell. By the forces that set off that motion, the phonons' mean energy is 54 meV, and so the Huang–Rhys factor is 25. That makes the band 0.63 eV wide at half its height in the cold, and 0.72 eV at 300 K. The two states' parabolas cross 0.12 eV up, which is the classical barrier to capture without light. Any error in HSE06's gap passes into these energies. Stiff modes rule the phonons' mean energy, so the Huang–Rhys factor is a lower bound. In our one test, HSE06 put the emission of C in GaN 0.6 eV too low.", "That near the valence-band top, and at so high a charge, (+2/+1) may not lie in the gap at all, given the error of the correction for the cell's size.", "The charge 0 is stable by only 0.07 eV, which is within this method's error, so it may not be stable at all. In the study in r²SCAN, the last hole at a charge of +2 and +1 is bound hardly more deeply, if at all, than one that traps itself in the perfect crystal, which gains 0.19 eV with its self-interaction avoided. So it may belong or pass to the host, and those charges may not be stable. HSE06 often makes so wide a gap too narrow, by a few tenths of an eV or, in the widest, by over 2 eV, so levels may lie further from one edge or both than is given, and one just inside the true gap may be missed."]}, "run_times": {"this_property": ["Our DFT code, r²SCAN single point (6 atoms, 175 k-points): 2 s on 4 vCPUs (AMD EPYC).", "Our DFT code, HSE06 single point (6 atoms, 175 k-points): 9 s on 16 vCPUs (AMD EPYC).", "Our DFT code, r²SCAN single point with band energies (6 atoms, 250 k-points, bands at 4 k-points): 5 s on 4 vCPUs (AMD EPYC).", "Our DFT code, r²SCAN DFPT Γ-point phonons, permittivity and Born charges with their ground state (6 atoms, 192 k-points, further k-points of its own for the field's response): 4 s on one H100 GPU.", "pydefect, finite-size charge corrections, 36 runs: 2 to 3 s each on 4 vCPUs, summing to 81 s.", "Its runs, timed or not, include those on the perfect crystal, and the semilocal search for the defect's structures."]}}